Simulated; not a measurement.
{"material": "amorphous Si₄₈B₂₇N₂₅ at 2.576 g/cm³", "nominal_atomic_percent": {"B": 27.0, "N": 25.0, "Si": 48.0}, "how_its_cells_were_made": "Learned potentials (NEPs) cooled 6 melts of about 100 atoms (starting temperature 3300 to 3600 K) at 7.4 to 120 K/ps, at the stated density. Of several coolings of each, the amorphous one of lowest energy was annealed by the learned potential PET-MAD. The amorphous ones were 5 from NEP89. VASP, in r²SCAN+rVV10 without spin, then relaxed each glass's atoms at 0 K. Springs hindered gas molecules from forming while it was hot. The density is an input. So fast a quench leaves far more dangling bonds than a real film has, and the composition may really crystallise or unmix.", "remarks": ["Some of these results are doubtful; see the notes after them."], "cell": "Number 3 of 5. One cell's values scatter about the glass's.", "atoms_in_the_cell": {"B": 27, "N": 25, "Si": 48}, "structure": {"method": "A learned potential's quench, last relaxed in r²SCAN+rVV10 by our DFT code.", "cubic_cell_side_angstrom": 10.866, "positions_angstrom": {"B": [[2.7, 1.76, 10.05], [8.74, 3.02, 10.03], [2.37, 1.25, 2.79], [9.53, 6.41, 8.24], [10.42, 2.39, 10.07], [6.39, 9.64, 5.22], [5.47, 1.67, 3.62], [10.56, 9.42, 2.71], [5.69, 9.84, 9.94], [6.54, 1.08, 2.39], [5.42, 6.48, 1.48], [6.1, 8.13, 4.58], [4.27, 2.23, 9.33], [4.6, 9.59, 4.81], [9.74, 3.24, 0.6], [4.08, 5.55, 2.25], [1.09, 5.76, 6.15], [5.16, 10.66, 0.43], [7.57, 0.54, 10.77], [8.12, 9.36, 9.12], [10.03, 5.76, 0.56], [8.37, 10.66, 6.86], [4.05, 10.03, 1.52], [10.74, 10.13, 5.97], [9.61, 1.53, 5.48], [7.97, 5.1, 3.32], [8.7, 4.6, 0.11]], "N": [[10.71, 8.72, 6.37], [7.84, 0.96, 2.99], [1.1, 10.63, 5.28], [8.75, 0.06, 0.65], [7.13, 10.44, 9.59], [9.7, 8.57, 1.94], [7.03, 8.79, 1.61], [6.23, 0.81, 0.87], [3.92, 4.11, 2.57], [6.04, 3.53, 0.91], [0.28, 6.81, 3.3], [9.14, 4.38, 3.88], [9.67, 0.23, 6.16], [1.01, 4.1, 3.19], [8.64, 8.49, 10.16], [9.85, 2.52, 1.86], [10.46, 10.8, 2.85], [7.59, 1.98, 9.91], [7.26, 10.66, 5.6], [8.46, 9.39, 7.73], [8.33, 2.34, 5.58], [7.39, 5.3, 5.8], [6.59, 4.51, 3.44], [10.57, 2.01, 4.5], [8.16, 6.45, 2.9]], "Si": [[2.65, 0.64, 0.91], [1.1, 5.56, 4.16], [1.25, 8.26, 3.18], [0.78, 0.74, 3.86], [2.78, 2.72, 5.48], [4.76, 6.85, 5.48], [2.48, 8.72, 1.24], [7.38, 7.1, 5.99], [0.42, 3.2, 8.28], [8.51, 9.2, 0.87], [8.31, 4.95, 8.93], [3.41, 6.69, 0.75], [10.34, 3.29, 3.33], [2.53, 3.18, 3.21], [3.96, 4.16, 8.69], [0.95, 8.88, 10.29], [5.71, 7.18, 7.64], [2.9, 8.49, 5.01], [6.0, 5.27, 8.91], [2.42, 8.13, 8.62], [4.58, 9.03, 8.5], [5.24, 1.57, 7.58], [9.94, 7.26, 9.98], [3.22, 6.42, 3.78], [5.93, 4.75, 5.03], [9.27, 0.89, 2.06], [7.33, 0.94, 8.32], [5.53, 3.43, 2.57], [1.13, 5.39, 0.25], [1.33, 3.2, 10.52], [1.32, 7.74, 6.57], [5.52, 8.56, 0.74], [2.3, 4.37, 7.0], [0.59, 0.45, 10.23], [1.56, 1.23, 8.3], [10.31, 4.93, 7.06], [9.76, 6.82, 2.25], [8.68, 4.1, 5.56], [2.34, 0.54, 6.24], [5.06, 2.63, 5.47], [4.38, 10.42, 6.66], [6.62, 5.13, 0.39], [7.27, 1.27, 4.63], [5.88, 2.28, 10.64], [4.1, 0.13, 3.31], [6.75, 7.5, 2.76], [2.76, 6.01, 9.56], [9.24, 7.99, 7.03]]}}, "density": {"method": "It's an input.", "g_per_cm3": 2.58}, "pressure": {"method": "The static pressure at that density, in r²SCAN+rVV10 by our DFT code.", "known_error": "It was within 1.5 GPa of VASP's in 19 films. It depends on the quench, and isn't a prediction of a deposited film's stress.", "gpa": -1.7}, "thermal_conductivity": {"method": "Calculated by the harmonic theory of Allen and Feldman, in r²SCAN+rVV10 without spin, by our plane-wave PAW DFT code. That relaxed the cell's atoms again at its volume, to 0.003 eV/Å, and found its force constants by perturbation theory, at 500 eV and the k-point (¼, ¼, ¼). They were interpolated to 4×4×4 wavevectors. The long-ranged forces of the Born charges are left out in this cell, where the filled and empty levels at that k-point, which may be a defect's, lie within 0.5 eV, and the levels there are smeared by 0.05 eV. A mode's diffusivity sums its couplings to the others by the heat flux, and we gave that sum's delta function a Gaussian's standard deviation of 1.5 meV, which is four spacings of the lower half of the modes. The modes have Bose–Einstein statistics, and the structure is frozen at every temperature. Anharmonicity, the long free paths of sound waves, any electrons' heat and a film's interfaces are left out.", "known_error": "It failed its check, and can read far too low. For 17 films of silicon nitride, silicon and carbon at room temperature, it gave a median 0.7 of the measured value, and 0.4 to 1.0 for eight in ten. It told them apart no better than one constant does. Hydrogenated silicon came out at a third of the measured value, and a bulk diamond-like carbon at under a tenth. Three carbon films read 0.8 to 1.5 at room temperature, and 0.4 to 0.9 at 100 K.", "cautions": ["Some of these results are doubtful; see the notes after them."], "at_300_k_w_per_m_k": 0.915, "along_x_y_and_z_at_300_k_w_per_m_k": [0.882, 0.978, 0.886], "by_temperature_w_per_m_k": {"100 K": 0.434, "150 K": 0.634, "200 K": 0.767, "250 K": 0.855, "300 K": 0.915, "400 K": 0.987, "500 K": 1.03, "600 K": 1.05}, "notes_on_the_results": {"cautions": ["In this cell, halving or doubling the Gaussian changes the value at 100 K by 13%."]}}, "notes_on_the_results": {"remarks": ["1 of the 6 melts ended with crystallites or stacked layers, and is left out."]}, "run_times": ["r²SCAN+rVV10 relaxation, perturbation theory and Allen–Feldman sums in our DFT code (100 atoms): 575 s on 16 vCPUs (AMD EPYC)."]}